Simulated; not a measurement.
{"formula": "InN", "space_group": "P6_3mc", "property": "point defect", "of": {"defect": "C on N's site"}, "method": {"name": "HSE06 supercell at one k-point, with the atoms relaxed from where r²SCAN left them after a search in PBEsol, and corrected for its size, with r²SCAN's changes of energy in a larger supercell of 140 atoms", "program": "VASP 6.6.1, with our DFT code for the band gap and the permittivities, our DFT code for the step to the valence-band top and the gap's change on relaxing, and pydefect 0.10.1 for the correction", "known_error": "Only two deep acceptors' levels were checked, which were 0.06 and 0.13 eV deeper than measured; those tests had no larger supercell, no relaxation in the hybrid and no host whose gap r²SCAN closes. Any check of this hybrid's levels against measurement, here or in the notes, used r²SCAN's step from the supercell's highest filled level to the valence-band top. None was repeated with the hybrid's own step, which is used here. That step is calculated in our DFT code, and is taken to be the same in VASP."}, "notes": ["Each charge's spin was chosen in PBEsol, at a k-point that splits degenerate levels, so a higher one may be the true one. Only the nearest neighbours are listed, so longer bonds may be left out."], "caution": "Some of these results are doubtful; see the notes after them.", "values": {"host_band_gap_eV": 0.67, "stable_charges": [0, -1], "further_charges_may_be_stable": true, "transition_levels": [{"charges": "0/-1", "above_valence_band_eV": 0.54, "below_conduction_band_eV": 0.13}]}, "structure": {"cell": {"a": 3.548, "c": 5.722}, "sites": [["In", "2b", "1/3", "2/3", 0], ["N", "2b", "1/3", "2/3", 0.3794]], "relaxed_in": "r²SCAN", "starting_structure": "a measured one from the Crystallography Open Database"}, "ground_state": {"method": "r²SCAN", "program": "our DFT code", "energy_above_hull_meV_per_atom": 0, "magnetic_order": "none"}, "notes_on_the_results": {"notes": ["Charges from +1 to −1 were calculated, in a supercell of 72 atoms whose images lie 10.6 Å apart. There, at one mean-value k-point, away from Γ, VASP relaxed ten defect structures with PBEsol, and then, with r²SCAN, the best at each charge that the defect held. A relaxation stops, often at its first step in the second functional, once it is predicted to gain under 4 meV more in the first or 8 meV in the second, and that gain is counted. One that runs out of steps may have up to 50 meV left. The size correction (after Kumagai and Oba) uses a static permittivity of 13.3 to 15.8 by axis, from our DFT code's perturbation theory with r²SCAN. That functional gives this crystal a direct gap of only 0.07 eV, so the permittivity is a rough one, from a coarse k-mesh that avoids the points of high symmetry.", "VASP then relaxed the perfect cell and four of the defect's structures in HSE06, on the same lattice. The perfect cell's atoms moved by up to 0.01 Å, which gained 0.00 eV, and the defect's structures were given the same moves beforehand. The valence-band top is the perfect cell's highest level, moved by HSE06's own step from its k-point to the true top, and the gap of 0.7 eV is HSE06's by our DFT code. The step from the perfect cell's highest filled level to the valence-band top is 0.17 eV, by two HSE06 runs in our DFT code: the relaxed perfect supercell at its one k-point, and the crystal's own cell on a k-mesh, with its atoms given that part of the supercell's moves which keeps the crystal's symmetry. Having only one k-point shifts that level, usually downwards through the exact exchange, and counting the step from it cancels that error.", "A charge of +1 isn't counted, since its last carriers may belong to the host, and stay near the defect only in so small a cell. But it may be a real state of the defect.", "With r²SCAN, VASP also relaxed the states that are stable or nearly so in a larger supercell, of 140 atoms whose images lie 13.6 Å apart, and corrected them likewise. That changed their energies by +0.07 eV at +1, +0.09 eV at 0 and −0.05 eV at −1. HSE06 wasn't run in that cell, and its energies at those charges are given the same changes.", "As the Fermi level rises through the gap, the defect's charge seems to go from +1 to 0, then −1. (+1/0) isn't settled, and came out 0.16 eV above the valence-band top and 0.51 eV below the conduction-band bottom. (0/−1) lies 0.54 eV above the valence-band top and 0.13 eV below the conduction-band bottom.", "Counting from the valence-band top, the study from r²SCAN's energies, in the same gap, has no level in the gap.", "At a charge of −1, it has 4 In at 2.14 Å, where N had 4 In at 2.16 Å. At a charge of 0, with one unpaired electron and 37% of the atoms' spin on one C, it has 4 In at 2.18 to 2.24 Å, where N had 4 In at 2.16 Å. At a charge of +1, with two unpaired electrons and 39% of the atoms' spin on one C, it has 4 In at 2.20 to 2.29 Å, where N had 4 In at 2.16 Å.", "The defect's own relaxation in HSE06 gained 0.11 eV at +1, 0.01 eV at 0 and 0.01 eV at −1.", "The remaining notes are on the crystal's structure and ground state.", "In r²SCAN, a gap as narrow as this crystal's is often half the real one, or less."]}, "run_times": {"this_property": ["Our DFT code, r²SCAN single point, 2 runs (4 atoms): 3 s (196 k-points) and 9 s (4,332 k-points) on 4 vCPUs (AMD EPYC).", "Our DFT code, HSE06 single point with band energies, 2 runs (4 atoms, 320 k-points): 15 s (bands at 1 k-point) and 22 s (bands at 3 k-points) on 16 vCPUs (AMD EPYC).", "Our DFT code, r²SCAN single point with band energies (4 atoms, 320 k-points, bands at 4 k-points): 4 s on 4 vCPUs (AMD EPYC).", "Our DFT code, r²SCAN DFPT permittivity and Born charges with their ground state (4 atoms, 144 k-points): 38 s on 4 vCPUs (AMD EPYC).", "Our DFT code, r²SCAN DFPT Γ-point phonons with their ground state (4 atoms, 144 k-points): 2.7 min on 4 vCPUs (AMD EPYC).", "pydefect, finite-size charge corrections, 19 runs: 2 to 3 s each on 4 vCPUs, summing to 42 s.", "Our DFT code, HSE06 single point of the perfect supercell for the step to the valence-band top (72 atoms, 1 k-point): 22 s on 16 vCPUs (Intel Xeon).", "Our DFT code, HSE06 single point with band edges, on the relaxed atoms, for the step to the valence-band top (4 atoms, 320 k-points): 12 s on 16 vCPUs (Intel Xeon).", "Our DFT code, HSE06 single point with band edges for the step to the valence-band top (4 atoms, 320 k-points): 10 s on 16 vCPUs (Intel Xeon).", "Its runs, timed or not, include those on the perfect crystal, and the semilocal search for the defect's structures."]}}